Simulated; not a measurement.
{"formula": "EuAuIn4", "space_group": "Cmcm", "property": "Mössbauer parameters", "of": {"nucleus": "197Au"}, "method": {"name": "r²SCAN", "program": "dft", "known_error": "Those of linear gold(I) were 11 to 38% too small, and those of square-planar gold(III) up to 1.9 mm/s off, most of all where the measured one is near zero. These runs use the DFT code's usual PAW data, as the ground state did."}, "notes": ["The hyperfine field rests on the calculated magnetic order, leaves out its orbital and dipolar parts, which can be as large, and isn't given as a value. It has hardly been tested at this nucleus, and may be several times off.", "Spin–orbit coupling is left out, which can move the gradients at and beside Eu, Au and In. In our tests it moved some heavy elements' by next to nothing, and Bi's in Bi₂Se₃ by over half.", "The gradients are those of the magnetic state, whose order, uneven filling of the orbitals or slight distortion can give a site a gradient or an asymmetry that the structure's symmetry forbids.", "The line was fitted to shifts from −1.47 to +2.45 mm/s, so one outside that range may be further off.", "The remaining notes are on the crystal's structure and ground state.", "r²SCAN puts Eu's filled 4f levels too high, which narrows the gap of a compound of divalent Eu or closes it, and its volume can be 5% too small.", "r²SCAN can choose the wrong magnetic order in a metal."], "values": {"sites": {"Au": {"isomer_shift_mm_per_s": null, "quadrupole_splitting_mm_per_s": 0.36, "Vzz_1e21_V_per_m2": 3.41, "asymmetry": 0.16, "Vzz_axis": "along c", "contact_hyperfine_field_T": null}}}, "structure": {"cell": {"a": 4.609, "b": 17.122, "c": 7.577}, "sites": [["Eu", "4c", 0, 0.3758, 0.25], ["Au", "4c", 0, 0.7252, 0.25], ["In", "4a", 0, 0, 0], ["In", "4c", 0, 0.5632, 0.25], ["In", "8f", 0, 0.1792, 0.0485]], "relaxed_in": "r²SCAN", "starting_structure": "a measured one from the Crystallography Open Database"}, "ground_state": {"method": "r²SCAN", "program": "dft", "energy_above_hull_meV_per_atom": 0, "magnetic_order": "antiferromagnetic"}, "notes_on_the_results": {"notes": ["The parameters are for atoms at rest. Velocities are for the γ ray of 77.3 keV. The splitting has the sign of eQVzz, for the ground level's tabulated quadrupole moment Q of +547 mb (Stone, IAEA, INDC(NDS)-0833, 2021).", "At Au the isomer shift comes out as +3.31 mm/s.", "At Au, a coarser mesh of k-points changes the quadrupole splitting by 0.03 mm/s.", "At Au the calculation gives a contact hyperfine field of size 1.7 T.", "By Löwdin's projections in the DFT code, Au's d orbitals hold 9.58 electrons, and dxy + dx²−y² − (dxz + dyz)/2 − dz² is −0.01, with z along the axis of Vzz. These counts move charge from anions to cations, so they compare only between sites with like neighbours, and to about 0.03 electron. A positive imbalance makes Vzz more positive, but uneven p orbitals, which aren't counted, often outweigh it.", "The isomer shift is against a source in Pt, from the density at the nucleus by a straight line that is fitted to the measured shifts of 12 sites. It misses those by nearly a fifth of their range, so the shift isn't given as a value."]}, "run_times": {"this_property": ["r²SCAN single point with electric field gradients (24 atoms, 7×7×7 k-mesh, spin-polarised): 14 min on 16 vCPUs (Intel Xeon).", "r²SCAN single point with electric field gradients on a coarser k-mesh as a check (24 atoms, 180 k-points, spin-polarised): 12 min on 16 vCPUs (Intel Xeon).", "r²SCAN single point (24 atoms, 192 k-points, spin-polarised): 6.2 min on 16 vCPUs (AMD EPYC).", "Together these used 8.6 vCPU-hours."]}}